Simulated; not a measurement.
{"formula": "Ni2Sc2O7", "space_group": "Fd-3m", "property": "point defect", "of": {"defect": "N on O's site", "site": ["O", "48f", 0.335, 0.125, 0.125]}, "method": {"name": "HSE06 supercell at one k-point, with the atoms held where r²SCAN left them after a search in PBEsol, and corrected for its size", "program": "VASP 6.6.1, with our DFT code for the band gap and the permittivities, and pydefect 0.10.1 for the correction"}, "notes": ["Only the nearest neighbours are listed, so longer bonds may be left out. The host's Ni may turn high-spin beside a defect, which wasn't sought, so lower states may have been missed."], "caution": "Some of these results are doubtful; see the notes after them.", "structure": {"origin_choice": 2, "cell": {"a": 9.449}, "sites": [["Ni", "16c", 0, 0, 0], ["Sc", "16d", 0.5, 0.5, 0.5], ["O", "8b", 0.375, 0.375, 0.375], ["O", "48f", 0.335, 0.125, 0.125]], "relaxed_in": "r²SCAN", "starting_structure": "a guess, made by putting other elements into another crystal's structure, and relaxing or resizing it with learned potentials"}, "values": {"host_band_gap_eV": 2.0, "stable_charges": [3, 2, 1, 0], "transition_levels": [{"charges": "+3/+2", "above_valence_band_eV": 0.46, "below_conduction_band_eV": 1.55}, {"charges": "+2/+1", "above_valence_band_eV": 1.21, "below_conduction_band_eV": 0.8}, {"charges": "+1/0", "above_valence_band_eV": 1.41, "below_conduction_band_eV": 0.59}]}, "ground_state": {"method": "r²SCAN", "program": "our DFT code", "energy_above_hull_meV_per_atom": 0, "magnetic_order": "none"}, "notes_on_the_results": {"notes": ["Charges from +3 to −1 were calculated, in a supercell of 88 atoms whose images lie 9.4 Å apart. There, at one mean-value k-point, away from Γ, VASP relaxed 20 defect structures with PBEsol, and then, with r²SCAN, the best at each charge that the defect held. A relaxation stops, often at its first step in the second functional, once it is predicted to gain under 4 meV more in the first or 8 meV in the second, and that gain is counted. One that runs out of steps may have up to 50 meV left. The size correction (after Kumagai and Oba) uses a static permittivity of 22. Of two sites it is on the one that is lowest at a charge of −1, by 1.34 eV in PBEsol. Its other charges were started only there, and on another site its levels may differ.", "VASP then ran HSE06 on five of the defect's structures and on the perfect cell, with the atoms held. Those are the states that were stable in r²SCAN or might become so, and the hybrid hasn't tested any other charge. The valence-band top is the perfect cell's highest level, moved by r²SCAN's step from its k-point to the true top, and the gap of 2.0 eV is HSE06's by our DFT code.", "As the Fermi level rises through the gap, the defect's charge goes from +3 to +2, then +1, then 0. (+3/+2) lies 0.46 eV above the valence-band top and 1.55 eV below the conduction-band bottom. (+2/+1) lies 1.21 eV above the valence-band top and 0.80 eV below the conduction-band bottom. (+1/0) lies 1.41 eV above the valence-band top and 0.59 eV below the conduction-band bottom. No negative state was found to be stable in the gap (though the crossing (0/−1) lies only 0.01 eV inside the conduction band).", "Counting from the valence-band top, the study from r²SCAN's energies, in the same gap, has (+3/+2) at 0.63 eV; (+2/0) at 1.08 eV; (0/−1) at 1.92 eV.", "At a charge of 0, with one unpaired electron and 60% of the atoms' spin on one N, it has 2 Ni at 1.82 Å and 2 Sc at 2.45 Å, where O had 2 Ni at 1.85 Å and 2 Sc at 2.29 Å. At a charge of +1, it has 1 O at 1.33 Å, 2 Ni at 1.83 to 1.88 Å and 1 Sc at 2.33 Å, where O had 2 Ni at 1.85 Å and 2 Sc at 2.29 Å (of which 1 Sc is now 2.80 Å away), and one O atom has moved 1.2 Å towards the defect's site. At a charge of +2, with one unpaired electron and 69% of the atoms' spin on one N and one O, it has 1 O at 1.28 Å and 2 Ni at 1.79 to 1.88 Å, where O had 2 Ni at 1.85 Å and 2 Sc at 2.29 Å (of which 2 Sc are now 2.63 to 2.87 Å away), and lies 0.3 Å off the site, and one O atom has moved 1.2 Å towards the defect's site. At a charge of +3, it has 1 O at 1.22 Å and 2 Ni at 1.78 to 1.84 Å, where O had 2 Ni at 1.85 Å and 2 Sc at 2.29 Å (of which 2 Sc are now 2.95 to 3.00 Å away), and lies 0.5 Å off the site, and one O atom has moved 1.4 Å towards the defect's site.", "At a charge of +3, HSE06 leaves a force of 2.0 eV/Å, net of any in the perfect cell, on an atom, so that state might gain up to some tenths of an eV by relaxing.", "The charge +1 is stable by only 0.10 eV, which is within this method's error, so it may not be stable at all.", "The remaining notes are on the crystal's structure and ground state.", "At its size, the gap in r²SCAN is typically 20 to 40% too narrow, by our tests, and can be under half the real one."], "on_the_method": {"known_error": "Only two deep acceptors' levels were checked, which were 0.06 and 0.13 eV deeper than measured."}}, "run_times": {"this_property": ["Our DFT code, r²SCAN single point (22 atoms, 4×4×4 k-mesh): 8 s on 4 vCPUs (Intel Xeon).", "Our DFT code, HSE06 single point (22 atoms, 4×4×4 k-mesh): 49 s on 16 vCPUs (Intel Xeon).", "Our DFT code, r²SCAN single point with band energies (22 atoms, 5×5×5 k-mesh, bands at 4 k-points): 10 s on 4 vCPUs (Intel Xeon).", "Our DFT code, r²SCAN DFPT Γ-point phonons, permittivity and Born charges with their ground state (22 atoms, 5×5×5 k-mesh, further k-points of its own for the field's response): 97 s on 16 vCPUs (Intel Xeon).", "pydefect, finite-size charge corrections, 25 runs: 2 to 4 s each on 4 vCPUs, summing to 61 s.", "Its runs, timed or not, include those on the perfect crystal, and the semilocal search for the defect's structures."]}}